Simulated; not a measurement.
{"formula": "KH2PO4", "space_group": "I-42d", "property": "refractive index and optical absorption", "method": {"name": "r²SCAN by independent particles, moved to HSE06's gap, without excitons, local fields, phonons or spin–orbit coupling", "program": "dft", "known_error": "In our tests on 54 crystals with direct gaps over 1.2 eV, it missed the refractive index measured below the gap by 3% on average, while Abbe numbers were about a quarter too high, and absorption near the edge was often only half the measured."}, "notes": ["The onsets share the error of HSE06's gap. In our tests on 19 crystals other than halides to which it gave over 6 eV, HSE06 missed the measured gap, mostly an edge of absorption, by 0.65 eV on average, and was usually too narrow.", "The remaining notes are on the crystal's structure and ground state.", "A measured crystal that otherwise matches it is reported with a distortion to a lower symmetry, which the calculated one lacks.", "A real form can lie above another if it is made at high pressure or temperature. DFT can also misrank two forms, as r²SCAN puts rutile above anatase, and hcp Co above bcc.", "The gap in r²SCAN is typically 20 to 30% too narrow, by our tests."], "structure": {"cell": {"a": 7.399, "c": 6.93}, "sites": [["K", "4a", 0, 0, 0], ["H", "8d", 0.3543, 0.25, 0.125], ["P", "4b", 0, 0, 0.5], ["O", "16e", 0.0879, 0.6475, 0.8768]], "relaxed_in": "r²SCAN", "starting_structure": "a calculated one from the Materials Project"}, "values": {"refractive_index_at_long_wavelengths": 1.52, "electronic_permittivity": 2.32, "refractive_index_at_589_nm": 1.53, "refractive_index_at_589_nm_by_polarisation": {"across c": 1.55, "along c": 1.5}, "birefringence_at_long_wavelengths": 0.047, "birefringence_at_589_nm": 0.048, "abbe_number": 88, "onset_of_direct_absorption_at_1_per_μm_eV": 8.41, "onset_above_band_gap_eV": 0.81, "onset_of_direct_absorption_at_10_per_μm_eV": 9.17, "direct_absorption_at_589_nm_per_μm": 0, "efficiency_of_an_ideal_solar_cell_0.5_μm_thick_by_direct_absorption_percent": 0.0}, "measured": ["Measured: electronic permittivity 2.16 (single crystal, at 500 nm, along c, square of index near 500 nm, not long-wavelength limit).", "Measured: electronic permittivity 2.28 (single crystal, at 500 nm, in the basal plane, square of index near 500 nm, not long-wavelength limit).", "Measured: refractive index 1.51 (single crystal, n0).", "Measured: refractive index 1.512 (tetragonal, at 546 nm, in the basal plane, 298 K).", "Measured: refractive index 1.47 (along c, wavelength within 546-633 nm).", "Measured: refractive index 1.5095 (tetragonal, at 589 nm, single value).", "Measured: refractive index 1.51 (in the basal plane, typical value).", "Measured: refractive index 1.47 (single crystal, at 500 nm, along c).", "Measured: refractive index 1.5095 (tetragonal, anisotropic crystal).", "Measured: refractive index 1.5095 (tetragonal, at 589 nm, in the basal plane).", "Measured: size of the birefringence 0.0339 (at 1064 nm).", "Measured: size of the birefringence 0.041 (single crystal, green light, optically negative).", "Measured: size of the birefringence 0.041 (single crystal, at 589 nm, negative uniaxial)."], "ground_state": {"method": "r²SCAN", "program": "dft", "energy_above_hull_meV_per_atom": 10, "magnetic_order": "none"}, "notes_on_the_results": {"notes": ["Every transition is moved up by 1.13 eV, which makes the least direct gap 7.61 eV, as in HSE06. The band gap in HSE06 is 7.59 eV, and without phonons nothing is absorbed between the two.", "The transition across r²SCAN's least direct gap, at Γ, is forbidden or nearly so: its Kane energy 2|p|²/m is under 0.01 eV. The first transition at that point whose mean Kane energy is 1 eV or more lies 1.08 eV higher.", "Direct absorption that is under 1 per μm, but can still matter in a thick piece, begins at the least direct gap of 7.61 eV.", "Some polarisation reaches 1 per μm at 8.24 eV, and at 8.67 eV all of them do, a spread of 0.43 eV. By axis, it is first reached at 8.24 eV across c and 8.67 eV along c.", "Up to 15 eV, the mean ε₂, smoothed by 0.1 eV, has peaks of 2.0 at 10.6 eV, 2.6 at 11.6 eV and 2.5 at 13.1 eV.", "The remaining notes are on the crystal's structure and ground state.", "The crystal lies 10 meV per atom above another structure of this formula, a measured one (COD 1008175) in space group Fdd2."]}, "run_times": {"this_property": ["HSE06 single point with band energies (16 atoms, 3×3×3 k-mesh, bands at 5 k-points): 15 s on 16 vCPUs (AMD EPYC).", "r²SCAN single point with independent-particle optics (16 atoms, 5×5×5 k-mesh, 87 bands, k·p interpolation between the k-points): 37 s on 4 vCPUs (AMD EPYC).", "r²SCAN single point with independent-particle optics (16 atoms, 5×5×5 k-mesh, 1 k-point for the optics, 31 empty bands): 14 s on 4 vCPUs (AMD EPYC).", "Together these used 7.4 vCPU-minutes."]}}